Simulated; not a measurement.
{"formula": "Ti10RhSb5", "space_group": "I422", "property": "relaxed structure and formation energy", "method": {"name": "r²SCAN", "program": "dft", "known_error": "On compounds other than oxides and halides in our tests, it missed measured formation enthalpies by 0.06 eV per atom and volumes by 1.6% on average. Its competing phases and elements may have used any of our builds. Put on one zero, their energies agreed within 0.13 meV per atom in nine of ten, but about one magnetic run in fifty ended in another state."}, "notes": ["A learned potential took the relaxation's first steps, and DFT finished it. No distortion of lower symmetry was looked for, except any that an order of spins or orbitals brings, so the crystal may be unstable against one.", "The values with spin–orbit coupling rest on a further run, with no atom moved. All the others leave it out.", "The hull is built from a list of measured and predicted phases of these elements, in the same method. Most of those were relaxed by a learned potential and then loosely by DFT, which in a few left the potential's cell as it was.", "In our tests the cohesive energies of 22 transition metals missed by 0.4 eV per atom on average, and a compound carries its elements' errors in proportion.", "The states at the Fermi level are averaged over about 0.1 eV.", "A label such as Ti1 counts that element's sites, in the structure's order.", "The formation energy is relative to ω-Ti (lower in r²SCAN than its usual form), fcc Rh and rhombohedral Sb.", "Our list of phases has no other structure of this formula, so none was compared."], "values": {"formation_energy_eV_per_atom": -0.599, "energy_above_hull_meV_per_atom": 8, "cohesive_energy_eV_per_atom": 4.66, "band_gap_eV": 0.0, "states_at_fermi_level_per_eV_per_atom": 0.71, "unenhanced_sommerfeld_coefficient_mJ_per_K2_per_mol_of_atoms": 1.68, "density_g_per_cm3": 6.84, "volume_Å3_per_atom": 18.05, "magnetic_order": "none", "formation_energy_with_spin_orbit_eV_per_atom": -0.598, "band_gap_with_spin_orbit_eV": 0.0, "states_at_fermi_level_with_spin_orbit_per_eV_per_atom": 0.71, "dimensions_of_bonding": 3, "is_polar": false, "nearest_neighbours_Å": {"Rh–Sb": 2.63, "Ti–Ti": 2.63, "Ti–Sb": 2.75, "Ti–Rh": 2.77}, "neighbours": {"Ti1": "10 Ti (2 at 2.63, 4 at 3.29 and 4 at 3.31 Å) and 4 Sb at 2.75 Å", "Ti2": "1 Rh at 2.77 Å, 5 Sb at 2.78 to 3.06 Å and 9 Ti at 3.00 to 3.47 Å", "Rh": "2 Sb at 2.63 Å and 8 Ti at 2.77 Å", "Sb1": "2 Rh at 2.63 Å and 8 Ti at 2.80 Å", "Sb2": "10 Ti at 2.75 to 3.06 Å"}, "shortest_distances_of_other_pairs_Å": {"Sb–Sb": 3.68}, "lowest_mixture_of_other_formulas": [{"formula": "Ti2Sb", "space_group": "Cmce", "share_of_atoms": 0.812, "formation_energy_eV_per_atom": -0.551, "structure_is_from": "our own calculations"}, {"formula": "TiRhSb", "space_group": "F-43m", "share_of_atoms": 0.125, "formation_energy_eV_per_atom": -0.941, "structure_is_by_analogy": true}, {"formula": "Ti2Rh", "space_group": "I4/mmm", "share_of_atoms": 0.062, "formation_energy_eV_per_atom": -0.667, "structure_is_from": "the Materials Project"}], "energy_above_that_mixture_meV_per_atom": 8}, "structure": {"cell": {"a": 10.472, "c": 5.268}, "sites": [["Ti", "4c", 0, 0.5, 0], ["Ti", "16k", 0.0763, 0.2214, 0.7554], ["Rh", "2a", 0, 0, 0], ["Sb", "2b", 0, 0, 0.5], ["Sb", "8j", 0.3368, 0.8368, 0.25]], "relaxed_in": "r²SCAN", "before_relaxation": {"source": "a calculated one, made by putting other elements into a structure from the Materials Project or the Crystallography Open Database and relaxing it with the learned potential PET-OMat", "space_group": "I422", "cell": {"a": 10.519, "c": 5.259}, "sites": [["Ti", "4c", 0, 0.5, 0], ["Ti", "16k", 0.075, 0.2223, 0.7553], ["Rh", "2a", 0, 0, 0], ["Sb", "2b", 0, 0, 0.5], ["Sb", "8j", 0.3357, 0.8357, 0.25]]}}, "notes_on_the_results": {"notes": ["The relaxed crystal is itself among the listed phases, one built by analogy with a form of Ti₁₀FeSb₅.", "No lower state came from starting with parallel or opposed spins."]}, "run_times": {"relaxation_and_ground_state": ["The learned potential PET-MAD, first guess at the structure, which DFT may not use (16 atoms): 14 s on 4 vCPUs (AMD EPYC).", "r²SCAN single point, 6 runs (16 atoms): from 17 s (160 k-points, light settings) to 92 s (160 k-points, spin-polarised, light settings) on 4 vCPUs, summing to 5.1 min.", "r²SCAN single point, 5 runs (16 atoms): from 10 s (320 k-points) to 34 s (160 k-points, spin-polarised, light settings) on 16 vCPUs (AMD EPYC), summing to 2.0 min.", "r²SCAN relaxation (16 atoms, 160 k-points, 5 steps): 76 s on 4 vCPUs (Intel Xeon Platinum 8488C).", "r²SCAN single point with band energies (16 atoms, 160 k-points, bands at 129 k-points): 23 s on 16 vCPUs (AMD EPYC).", "r²SCAN single point with density of states (16 atoms, 81 k-points, 648-point k-mesh for the density of states): 11 s on 16 vCPUs (AMD EPYC).", "r²SCAN+SOC single point with density of states (16 atoms, 81 k-points, 648-point k-mesh for the density of states): 72 s on 16 vCPUs (AMD EPYC).", "Together these used 87 vCPU-minutes."]}}